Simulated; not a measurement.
{"formula": "Y2S3", "space_group": "P2_1/m", "property": "the gap in a hybrid whose exact exchange follows the crystal's screening at every distance", "method": {"name": "a range-separated dielectric-dependent hybrid, starting from the crystal as relaxed in r²SCAN", "program": "dft", "run_in": "DD-RSH-CAM with spin–orbit coupling", "in_general": "DD-RSH-CAM (Chen et al., 2018, Phys. Rev. Materials 2, 073803) has full exact exchange at short range, and at long range a share 1/ε∞, by r²SCAN. Elements beyond Ni bring spin–orbit coupling, except beside some lanthanides. Zero-point motion is omitted. On 37 semiconductors without O or Cu, at measured cells, its mean error was 0.16 eV, and plain HSE06's 0.22. Many oxides' gaps are 0.5 to 1 eV too wide. The DFT code gives the permittivity, the screening and the levels. Our own scripts fit the range, and find the band edges, taking levels between the k-mesh's points from a like hybrid of shorter range."}, "notes": ["The DFT code calculated the crystal as relaxed in r²SCAN, with no atom moved, and made its orbitals self-consistent in the dielectric-dependent hybrid DD-RSH-CAM. Here its share of exact exchange falls from 100% at short range to 16.8% at long range, and the rest is PBE's. The share is half way down when two electrons are 0.38 Å apart."], "values": {"band_gap_by_DD-RSH-CAM_in_eV": 2.79, "excess_of_the_least_direct_gap_over_the_band_gap_by_DD-RSH-CAM_in_eV": 0, "electronic_permittivity_by_r²SCAN": 5.95, "inverse_range_of_the_screening_in_Å⁻¹": 1.27}, "structure": {"cell": {"a": 10.201, "b": 4.033, "c": 17.646, "beta": 98.63}, "sites": [["Y", "2e", 0.013, 0.25, 0.101], ["Y", "2e", 0.3112, 0.25, 0.4798], ["Y", "2e", 0.3126, 0.25, 0.7796], ["Y", "2e", 0.3757, 0.25, 0.0699], ["Y", "2e", 0.6702, 0.25, 0.7185], ["Y", "2e", 0.9513, 0.25, 0.3852], ["S", "2e", 0.1323, 0.25, 0.9687], ["S", "2e", 0.1816, 0.25, 0.3184], ["S", "2e", 0.2306, 0.25, 0.6273], ["S", "2e", 0.4484, 0.25, 0.9248], ["S", "2e", 0.4928, 0.25, 0.2319], ["S", "2e", 0.5491, 0.25, 0.5757], ["S", "2e", 0.7897, 0.25, 0.8687], ["S", "2e", 0.8619, 0.25, 0.2177], ["S", "2e", 0.8844, 0.25, 0.5327]], "relaxed_in": "r²SCAN", "starting_structure": "a measured one from the Crystallography Open Database"}, "notes_on_the_results": {"notes": ["The share at long range is the inverse of the electronic permittivity, which by perturbation theory in r²SCAN is 5.95, the mean of the principal values 5.90, 5.98 and 5.98.", "The inverse range, μ = 1.27 Å⁻¹, is fitted to the screening, as calculated at 1640 wavevectors in the random-phase approximation on r²SCAN's bands.", "Band gap in DD-RSH-CAM, with spin–orbit coupling: 2.79 eV, direct, at Γ. Without the coupling the band gap is 2.80 eV. The change that the coupling makes was found on a coarser k-mesh."]}, "run_times": {"this_calculation": ["r²SCAN DFPT permittivity and Born charges with their ground state (30 atoms, 24 k-points, further k-points of its own for the field's response): 72 s on 16 vCPUs (AMD EPYC).", "RPA@r²SCAN dielectric matrix at one q-point with its ground state (30 atoms, 2 k-points, 2,994 empty bands, 100 eV screening cutoff): 9.8 min on 16 vCPUs (Intel Xeon).", "DD-RSH-CAM single point, 2 runs (30 atoms): 79 s (8 k-points) and 12 min (18 k-points) on 32 vCPUs.", "DD-RSH-CAM's screened stand-in single point with band energies, 2 runs (30 atoms): 2.0 min (8 k-points, bands at 2 k-points) and 3.0 min (18 k-points, bands at 3 k-points) on 32 vCPUs (AMD EPYC).", "r²SCAN+SOC single point with band energies (30 atoms, 8 k-points, with a search for the band edges over many further k-points): 18 s on 16 vCPUs (AMD EPYC).", "DD-RSH-CAM+SOC single point (30 atoms, 8 k-points): 18 min on 32 vCPUs (AMD EPYC).", "Together these used 22 vCPU-hours."]}}